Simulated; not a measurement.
{"material": "amorphous SiO₂/largely crystalline HfO₂ with an oxide layer of 50% Mg and 50% Sr", "family": "dipole layers between amorphous silica and largely crystalline hafnia", "design": {"dopant": "Mg", "codopant": "Sr", "share": 50}, "added_cations_1e14_per_cm2": {"Mg": 3.63, "Sr": 3.63}, "method": "Learned potentials made this structure. NEP89 quenched the two films, and PET-MAD relaxed them, and then, with every mass set to 25 u, melted the middle of the stack at 5000 K, held it at 3200 K for 4.5 ps, cooled it to 1400 K in 9 ps and then to 100 K, and relaxed it. r²SCAN at 500 eV (PAW, Γ point, dipole correction) then relaxed it for up to 12 steps, towards 0.12 eV/Å. Atoms tagged 0 stayed where the potentials put them, and those tagged 2 moved as one body. The undoped stacks' and crystalline oxides' values were calculated beforehand in the DFT code, with the same PAW files. A threshold shift is the vacuum step of a blank, which is the same stack with a layer of HfO₂, less this stack's.", "check_against_measurements": "This method missed its check: for six elements, differences between mean shifts were 0.32 V off, where 0.25 was allowed and predicting no change gives 0.44. That supports a large change's direction, and not its size. The other quantities are unchecked. Measured with Sr alone, in other stacks: the most negative of five caps of unknown dose (Kirsch et al., Applied Physics Letters, 2008), whose shifts were 0.25 to 0.6 V in size (Sivasubramani et al., VLSI Symposium 2007).", "limits": "There is no silicon channel, gate metal or fixed charge, and the layer was put at the interface by hand. The potentials have no explicit long-range electrostatics. PET-MAD's energies favour large dipoles more than r²SCAN's do, so it probably exaggerates differences between layers. The slab's free faces can set its gap. The melt's height is fixed by an assumed volume for each oxide, which the added thickness mostly repeats.", "note": "This is one small glass. Its step scatters from glass to glass by 0.6 to 1.2 V, depending on the layer, so only the mean of many is a prediction. A state's shares are as the DFT code divides it among the atoms, and another division would give other shares.", "zero_of_the_shifts": "The blank only adds HfO₂ to HfO₂, which should shift nothing, yet its vacuum step lies 0.26 ± 0.05 V from that of the stack with no layer, for an unknown cause. So the zero of these shifts is unsure by about that much, and those from the blank were mostly more negative than the measured ones.", "threshold_shift_of_all_cells_V": {"mean": -0.717, "standard_error": 0.08, "cells": 128, "mean_from_the_stack_with_no_layer": -0.452}, "r2SCAN": {"vacuum_step_hafnia_less_silica_eV": -0.944, "slab_gap_eV": 4.054, "highest_filled_state_shares": {"O": 0.94, "Si": 0.0, "Hf": 0.02, "Mg": 0.02, "Sr": 0.02}, "lowest_empty_state_shares": {"O": 0.46, "Si": 0.02, "Hf": 0.52, "Mg": 0.0, "Sr": 0.01}, "threshold_shift_V": -0.648, "largest_force_left_eV_per_angstrom": 0.072, "dopants": {"Mg": {"effective_coordination_number": 4.34, "oxygen_bond_angstrom": 2.026, "share_of_its_oxygens_on_Si": 0.25, "share_of_its_oxygens_on_Hf": 0.75}, "Sr": {"effective_coordination_number": 4.41, "oxygen_bond_angstrom": 2.495, "share_of_its_oxygens_on_Si": 0.65, "share_of_its_oxygens_on_Hf": 0.41}}, "Si_O_Si_bridges": 43, "oxygens_on_one_Si": 10, "O_O_bonds": 0}, "structure_from_the_learned_potentials": {"cell_angstrom": [10.5, 10.5, 29.0], "elements": "O O O Si O O Si O O Si Si Si O O Si Si O Si O Si O Si Si Si O O Si O Si O O O Si Si O O Si O O Si O O Si O O O O O O O O O O Si O Si Si O O Si O O O O O O O O Si O O O O O O O Hf Hf Hf Hf Hf Hf O Hf O Hf O O O O Hf O Hf O O O Hf O O Hf O O O O O O Hf Hf O O O O Hf Hf O O O O O O O O O O Hf O O O O O Hf Hf Hf Hf O Hf O Hf O O O O O Hf Mg Sr Mg O Sr Sr O O O O Mg Sr O Mg O O", "tags": "1001000010000011101111011111001000101000010000101111001100011000011101012112222121111112122211222211221111112121212121112122212122112222121212211111111111111111", "positions_angstrom": [[0.483, 0.914, 12.715], [1.394, 6.51, 7.668], [8.62, 4.161, 5.41], [9.972, 7.571, 11.298], [8.257, 10.079, 8.95], [5.277, 7.773, 5.882], [3.845, 8.242, 6.45], [9.301, 0.424, 6.849], [3.13, 7.112, 12.346], [4.896, 7.31, 9.161], [1.675, 0.043, 9.036], [8.517, 4.153, 8.538], [9.757, 8.275, 7.582], [2.667, 0.768, 7.999], [8.162, 9.986, 10.588], [7.032, 2.338, 11.336], [5.647, 2.17, 12.215], [6.628, 7.547, 6.736], [4.682, 6.067, 10.244], [1.904, 0.458, 12.162], [4.035, 2.241, 10.154], [6.699, 8.626, 12.836], [4.367, 3.67, 6.453], [4.527, 7.172, 11.51], [9.466, 9.131, 11.123], [8.981, 6.36, 11.843], [9.001, 4.737, 11.474], [0.649, 7.68, 12.401], [2.022, 5.938, 6.285], [6.277, 7.185, 8.303], [6.985, 9.134, 11.274], [3.202, 4.806, 6.319], [3.911, 0.792, 6.988], [8.727, 9.536, 7.5], [6.538, 2.58, 9.794], [3.847, 7.892, 8.054], [2.044, 8.081, 13.144], [3.892, 2.138, 6.03], [4.679, 3.568, 8.042], [0.535, 7.675, 8.388], [0.061, 2.708, 6.579], [7.853, 3.612, 11.985], [7.195, 4.681, 6.081], [7.486, 8.92, 6.668], [1.434, 8.998, 8.632], [0.747, 5.16, 5.568], [8.011, 8.152, 13.644], [3.81, 9.864, 6.208], [0.042, 7.118, 9.843], [8.021, 1.001, 11.285], [5.716, 7.286, 12.61], [3.114, 1.524, 12.508], [7.202, 4.192, 7.619], [10.064, 4.243, 6.23], [6.189, 4.563, 16.248], [4.083, 2.643, 11.734], [5.148, 2.332, 8.971], [7.341, 6.294, 6.02], [0.371, 0.977, 8.835], [5.024, 3.46, 16.545], [2.034, 0.099, 10.594], [2.702, 7.331, 5.696], [9.688, 4.899, 7.681], [8.979, 2.593, 8.655], [5.714, 4.137, 5.603], [3.646, 4.059, 12.228], [4.384, 4.208, 17.899], [8.522, 4.865, 9.939], [9.943, 1.676, 7.703], [4.636, 8.39, 10.403], [5.21, 1.019, 7.984], [2.444, 9.639, 12.988], [9.991, 0.803, 23.59], [9.697, 5.139, 15.922], [3.867, 3.178, 15.477], [1.242, 3.196, 21.574], [2.994, 4.613, 22.055], [1.241, 1.951, 23.161], [8.247, 7.195, 23.165], [9.702, 3.196, 16.137], [6.494, 4.614, 22.054], [8.379, 2.909, 19.469], [8.309, 1.576, 17.731], [8.303, 8.118, 19.388], [1.366, 9.772, 18.079], [3.145, 0.196, 18.057], [7.994, 6.825, 17.629], [8.253, 8.445, 21.582], [6.549, 7.064, 19.727], [1.243, 5.724, 21.774], [9.994, 9.859, 22.068], [1.245, 8.445, 21.581], [1.106, 3.107, 19.372], [2.881, 0.52, 16.148], [9.997, 8.492, 23.544], [2.993, 8.494, 23.538], [8.243, 1.948, 23.16], [2.991, 3.246, 23.53], [0.833, 3.179, 14.839], [6.546, 5.601, 18.18], [9.992, 3.244, 23.535], [4.742, 0.475, 21.771], [9.987, 9.558, 19.838], [8.144, 9.584, 17.989], [6.468, 9.619, 19.938], [1.694, 7.246, 17.643], [4.817, 8.204, 19.484], [2.915, 5.769, 18.36], [4.745, 5.728, 21.766], [10.053, 7.074, 19.329], [6.49, 3.245, 23.525], [4.756, 6.74, 17.962], [2.991, 9.862, 22.064], [6.626, 0.402, 18.297], [2.998, 6.051, 23.583], [6.383, 4.352, 19.829], [8.245, 0.472, 21.775], [9.994, 4.274, 19.961], [8.838, 2.278, 14.659], [4.923, 9.722, 17.919], [2.992, 0.805, 23.586], [3.021, 1.904, 19.074], [1.24, 0.473, 21.776], [4.74, 3.201, 21.571], [6.492, 9.862, 22.063], [10.061, 1.749, 19.626], [6.494, 6.051, 23.582], [0.584, 2.069, 17.361], [8.248, 3.196, 21.573], [8.245, 5.724, 21.771], [9.944, 0.247, 17.989], [4.742, 2.992, 19.527], [4.741, 1.951, 23.155], [4.746, 7.198, 23.161], [9.993, 6.049, 23.587], [9.994, 4.611, 22.059], [2.98, 7.057, 19.867], [1.244, 7.196, 23.166], [8.334, 4.201, 17.972], [6.496, 8.493, 23.535], [3.123, 9.579, 19.897], [4.744, 8.45, 21.579], [6.49, 0.805, 23.584], [1.236, 8.239, 19.463], [10.233, 2.613, 13.273], [1.928, 4.968, 13.555], [9.857, 5.645, 17.933], [10.365, 4.171, 12.093], [4.57, 0.822, 14.419], [7.84, 6.193, 14.983], [6.473, 1.808, 19.709], [5.424, 2.0, 17.282], [1.265, 4.571, 17.993], [6.076, 9.817, 13.684], [2.095, 2.306, 15.966], [9.024, 10.323, 14.179], [10.192, 9.871, 16.178], [1.242, 8.632, 16.232], [3.006, 4.317, 19.964], [1.916, 7.643, 14.662]]}, "structure_after_r2SCAN": {"cell_angstrom": [10.5, 10.5, 29.0], "elements": "O O O Si O O Si O O Si Si Si O O Si Si O Si O Si O Si Si Si O O Si O Si O O O Si Si O O Si O O Si O O Si O O O O O O O O O O Si O Si Si O O Si O O O O O O O O Si O O O O O O O Hf Hf Hf Hf Hf Hf O Hf O Hf O O O O Hf O Hf O O O Hf O O Hf O O O O O O Hf Hf O O O O Hf Hf O O O O O O O O O O Hf O O O O O Hf Hf Hf Hf O Hf O Hf O O O O O Hf Mg Sr Mg O Sr Sr O O O O Mg Sr O Mg O O", "tags": "1001000010000011101111011111001000101000010000101111001100011000011101012112222121111112122211222211221111112121212121112122212122112222121212211111111111111111", "positions_angstrom": [[0.588, 0.66, 12.621], [1.394, 6.51, 7.668], [8.62, 4.161, 5.41], [10.016, 7.516, 11.29], [8.257, 10.079, 8.95], [5.277, 7.773, 5.882], [3.845, 8.242, 6.45], [9.301, 0.424, 6.849], [3.161, 6.95, 12.227], [4.896, 7.31, 9.161], [1.675, 0.043, 9.036], [8.517, 4.153, 8.538], [9.757, 8.275, 7.582], [2.667, 0.768, 7.999], [8.18, 9.929, 10.57], [7.064, 2.285, 11.312], [5.692, 2.12, 12.204], [6.628, 7.547, 6.736], [4.754, 6.018, 10.188], [2.053, 0.324, 12.119], [4.054, 2.243, 10.166], [6.84, 8.484, 12.762], [4.367, 3.67, 6.453], [4.582, 7.071, 11.473], [9.481, 9.066, 11.088], [9.152, 6.216, 11.865], [9.09, 4.622, 11.408], [0.712, 7.722, 12.35], [2.022, 5.938, 6.285], [6.277, 7.185, 8.303], [7.01, 9.026, 11.197], [3.202, 4.806, 6.319], [3.911, 0.792, 6.988], [8.727, 9.536, 7.5], [6.556, 2.55, 9.779], [3.847, 7.892, 8.054], [2.16, 7.969, 13.033], [3.892, 2.138, 6.03], [4.679, 3.568, 8.042], [0.535, 7.675, 8.388], [0.061, 2.708, 6.579], [7.905, 3.553, 11.942], [7.195, 4.681, 6.081], [7.486, 8.92, 6.668], [1.434, 8.998, 8.632], [0.747, 5.16, 5.568], [8.187, 7.95, 13.445], [3.81, 9.864, 6.208], [0.061, 7.071, 9.825], [8.032, 0.934, 11.273], [5.764, 7.213, 12.58], [3.189, 1.447, 12.508], [7.202, 4.192, 7.619], [10.064, 4.243, 6.23], [6.488, 4.293, 15.889], [4.121, 2.612, 11.755], [5.148, 2.332, 8.971], [7.341, 6.294, 6.02], [0.371, 0.977, 8.835], [5.318, 3.21, 16.232], [2.166, 0.062, 10.544], [2.702, 7.331, 5.696], [9.688, 4.899, 7.681], [8.979, 2.593, 8.655], [5.714, 4.137, 5.603], [3.695, 4.021, 12.259], [4.764, 3.976, 17.605], [8.496, 4.875, 9.929], [9.943, 1.676, 7.703], [4.64, 8.347, 10.422], [5.21, 1.019, 7.984], [2.666, 9.503, 12.883], [10.348, 0.526, 23.263], [10.034, 4.898, 15.505], [4.068, 2.911, 15.276], [1.598, 2.919, 21.247], [3.351, 4.336, 21.728], [1.598, 1.673, 22.835], [8.604, 6.918, 22.838], [9.912, 2.961, 15.886], [6.85, 4.337, 21.728], [8.706, 2.689, 19.147], [8.633, 1.373, 17.426], [8.65, 7.879, 19.049], [1.669, 9.634, 17.913], [3.496, -0.053, 17.824], [8.328, 6.584, 17.267], [8.61, 8.167, 21.256], [6.916, 6.786, 19.396], [1.6, 5.446, 21.448], [10.351, 9.582, 21.741], [1.602, 8.168, 21.255], [1.434, 2.923, 19.03], [3.043, 0.106, 15.897], [10.354, 8.214, 23.218], [3.35, 8.216, 23.211], [8.599, 1.671, 22.833], [3.348, 2.969, 23.203], [1.038, 2.858, 14.584], [6.9, 5.36, 17.845], [10.349, 2.967, 23.208], [5.099, 0.198, 21.444], [10.289, 9.291, 19.553], [8.493, 9.356, 17.652], [6.835, 9.343, 19.596], [2.17, 7.152, 17.341], [5.189, 7.945, 19.16], [3.284, 5.574, 18.047], [5.101, 5.45, 21.44], [10.412, 6.847, 18.928], [6.847, 2.968, 23.199], [5.125, 6.509, 17.63], [3.348, 9.584, 21.737], [6.959, 0.154, 17.952], [3.354, 5.774, 23.256], [6.775, 4.083, 19.487], [8.602, 0.194, 21.449], [10.327, 4.044, 19.627], [8.985, 2.087, 14.434], [5.265, 9.481, 17.598], [3.349, 0.528, 23.259], [3.382, 1.677, 18.745], [1.597, 0.196, 21.45], [5.097, 2.924, 21.245], [6.849, 9.585, 21.737], [10.38, 1.528, 19.358], [6.851, 5.774, 23.256], [0.888, 1.922, 17.133], [8.605, 2.919, 21.247], [8.602, 5.447, 21.444], [10.267, 0.052, 17.757], [5.089, 2.758, 19.221], [5.098, 1.674, 22.829], [5.102, 6.92, 22.835], [10.35, 5.772, 23.261], [10.351, 4.334, 21.733], [3.346, 6.799, 19.583], [1.601, 6.919, 22.839], [8.716, 3.967, 17.602], [6.852, 8.216, 23.208], [3.508, 9.318, 19.578], [5.1, 8.172, 21.252], [6.847, 0.527, 23.257], [1.58, 7.992, 19.147], [10.378, 2.394, 13.047], [1.931, 4.877, 13.626], [10.217, 5.459, 17.508], [10.455, 3.977, 11.912], [4.783, 0.62, 14.272], [8.089, 5.895, 14.623], [6.779, 1.539, 19.368], [5.751, 1.725, 16.891], [1.611, 4.435, 17.667], [6.4, 9.703, 13.681], [2.301, 1.959, 15.679], [9.187, 10.12, 14.043], [10.572, 9.844, 15.915], [1.713, 8.745, 15.987], [3.351, 4.074, 19.634], [2.088, 7.497, 14.536]]}, "run_times": ["melt and quench of 2 cells with the learned potential PET-MAD, 64 runs (160 atoms): 1,977 to 6,755 s each on 4 vCPUs (AMD EPYC, Intel Xeon).", "r²SCAN relaxation, 128 runs (160 atoms): 87 to 1,146 s each on 16 vCPUs (AMD EPYC, Intel Xeon).", "HSE06 single point, 4 runs (160 atoms): 406 to 487 s each on 16 vCPUs (AMD EPYC)."]}